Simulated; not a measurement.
{"property": "binding energies and charge levels of a defect pair", "host": "bulk hexagonal BN", "formula": "BN", "space_group": "P6_3/mmc", "defect": "Be on a site of B next to N on a site of B", "symbol": "Be_B–N_B", "method": "The defects' values and the gaps are calculated by DFT, and not measured. The main ones are the hybrid HSE06's, with PBE0's and r²SCAN's beside them where those were obtained. The program is the DFT code, a plane-wave PAW code, at 420 eV, with one mean-value k-point in each supercell. In every functional the cell is held at the measured lattice, and the host's sites and the distances between them are r²SCAN's. At each charge r²SCAN relaxed many starts in the small cell (sites, bonds made or broken, spins and random moves), and the best of those in the main cell. HSE06 then relaxed the best few at the charges that might be stable, with further starts where a carrier might settle on one atom. PBE0, whose gap is wider, relaxed HSE06's lowest states again. Charged cells have Kumagai and Oba's correction (Phys. Rev. B 89, 195205), by our own code, with the static permittivity. Band edges are the perfect crystal's in the same functional, a hybrid's from a coarse mesh plus r²SCAN's change to a fine one, and they aren't shifted to the measured gap. As a check of the size, r²SCAN's lowest structures were relaxed again in the large cell. There is no spin–orbit coupling, dispersion term or vibrational energy. Each run's spin is collinear and fixed. Open shells with no net spin were tried only on dangling bonds in a covalent crystal, or where some moments had turned over by themselves. Holes on separate anions were mostly tried only with parallel spins, so their net spin is undecided.", "known_error": "Against 60 measured levels of pairs, most of them in Si and none a deep one in an oxide, this method's HSE06 missed by 0.09 eV on average and by at most 0.42, so close levels or spins may be in the wrong order, and 14 of the 60 came out metastable or at or beyond a band's edge. Against 18 measured binding energies HSE06 missed by 0.21 eV on average and by at most 0.74, nearly always binding too strongly. Other functionals' values weren't checked against measurements. Levels in wide-gap oxides and nitrides are probably less sure, since they move with the share of exact exchange. The large cell moved about 95% of r²SCAN's levels and bindings by 0.09 eV or less, though it tends to move a layered host's further. Searching 61 defects again, with three times the random moves, found a lower state in HSE06 for 5 of them, by 0.2 to 0.5 eV, and at 7 of 183 stable charges.", "definitions": "The two parts are nearest neighbours of their kinds of site, and an interstitial lies beside its partner or on an atom beside it. A binding energy is the separate parts' energy less the pair's, so it's positive where they attract. At a fixed charge the parts share it in the cheapest way that their counted states allow, which may leave a hole (h⁺) or an electron (e⁻) to the crystal. At a given Fermi level each has its own stable charge, and electrons come and go at that level. A neutral defect is the lowest of its neutral state and its charged ones with their carriers given to the crystal, at the band's edge or self-trapped. Each charge has the lowest sites, shape and spin that were found for it, so a level may join states on unlike sites. Levels are thermodynamic. Stable charges, structures and unlabelled values are HSE06's. A level at or just beyond an edge is of a localised state, and may lie inside the real gap, above all where HSE06's is too narrow. Another functional's values are for the same charges, from its own valence band, and may lie outside its own gap. They're left out where no such state was obtained in it, or its lowest isn't counted. A state isn't counted if a carrier has over 30% of its weight spread on the far half of the atoms, so shallow, hydrogen-like levels are missing, and such a donor or acceptor shows as charged across the gap. Nor is one in which the host breaks down at an extreme charge, by joining its anions with more holes than the parts bring or by further atoms leaving their sites, though most that have a milder charge's shape do count, as do most pairs with v_O at +2. Such states weren't searched in full. A state's energy is its cell's less the perfect cell's, with its electrons exchanged at the valence band's top and no reservoir for its atoms. Its nearest atoms are in Å from its middle. An atom's moment is the spin in its share of the cell, which can be a neighbour's dangling bond's. A small v is a vacancy.", "notes_with_values_in_HSE06_unless_they_name_another_method": ["Some of these results are doubtful; see the notes after them."], "band_gap_eV": {"HSE06": 5.55, "PBE0": 6.3, "r2SCAN": 4.79}, "binding_energies": {"at_fixed_charge": [{"reaction": "Be_B(0) + N_B(+1) → Be_B–N_B(+1)", "binding_eV": {"HSE06": 2.36, "PBE0": 2.37, "r2SCAN": 2.18, "r2SCAN_in_the_large_cell": 2.14}}, {"reaction": "Be_B(-1) + N_B(+1) → Be_B–N_B(0)", "binding_eV": {"HSE06": 1.53, "PBE0": 1.54, "r2SCAN": 1.5, "r2SCAN_in_the_large_cell": 1.63}}, {"reaction": "Be_B(-1) + N_B(0) → Be_B–N_B(-1)", "binding_eV": {"HSE06": 0.24, "PBE0": 0.24, "r2SCAN": 0.24, "r2SCAN_in_the_large_cell": 0.27}}], "by_fermi_level_in_HSE06": [{"fermi_level": "the valence band's top", "reaction": "Be_B(0) + N_B(+2) + e⁻ → Be_B–N_B(+1)", "binding_eV": {"HSE06": 2.14}}, {"fermi_level": "mid-gap", "reaction": "Be_B(-1) + N_B(0) → Be_B–N_B(0) + e⁻", "binding_eV": {"HSE06": 0.74}}, {"fermi_level": "the conduction band's bottom", "reaction": "Be_B(-1) + N_B(-1) → Be_B–N_B(-1) + e⁻", "doubt": "Undecided, since in HSE06 it would move by -0.3 eV with the rearranged states that aren't counted.", "binding_eV": {"HSE06": -0.09}}], "between_neutral_defects_in_HSE06": {"binding_eV": {"HSE06": 2.83}, "with_their_carriers_in_the_crystal": []}}, "stable_charges_in_HSE06": [1, 0, -1], "charge_transition_levels": [{"transition": "(+1/0)", "above_valence_band_eV": {"HSE06": 1.52, "PBE0": 1.88, "r2SCAN": 1.12, "r2SCAN_in_the_large_cell": 1.06}, "below_conduction_band_in_HSE06_eV": 4.03}, {"transition": "(0/-1)", "above_valence_band_eV": {"HSE06": 3.28, "PBE0": 3.65, "r2SCAN": 2.71, "r2SCAN_in_the_large_cell": 2.74}, "below_conduction_band_in_HSE06_eV": 2.27}], "parts_alone": {"Be_B": {"stable_charges_in_HSE06": [0, -1], "charge_transition_levels": [{"transition": "(0/-1)", "above_valence_band_eV": {"HSE06": 0.69, "PBE0": 1.04, "r2SCAN": 0.45, "r2SCAN_in_the_large_cell": 0.55}, "below_conduction_band_in_HSE06_eV": 4.87}]}, "N_B": {"stable_charges_in_HSE06": [2, 1, 0, -1], "charge_transition_levels": [{"transition": "(+2/+1)", "above_valence_band_eV": {"HSE06": 0.23, "PBE0": 0.58, "r2SCAN": -0.11, "r2SCAN_in_the_large_cell": -0.26}, "below_conduction_band_in_HSE06_eV": 5.32}, {"transition": "(+1/0)", "above_valence_band_eV": {"HSE06": 1.98, "PBE0": 2.35, "r2SCAN": 1.45, "r2SCAN_in_the_large_cell": 1.38}, "below_conduction_band_in_HSE06_eV": 3.57}, {"transition": "(0/-1)", "above_valence_band_eV": {"HSE06": 5.22, "PBE0": 5.6, "r2SCAN": 4.44, "r2SCAN_in_the_large_cell": 4.45}, "below_conduction_band_in_HSE06_eV": 0.33}]}}, "states": [{"method": "HSE06", "charge": 1, "stable_for_fermi_levels_eV": [0.0, 1.52], "net_spin_μB": 0, "structure": "One Be lies on a 3-fold site of B, with 3 N at 1.52 to 1.63 Å. One N lies on a 3-fold site of B, with 3 N at 1.28 to 1.36 Å. Those two atoms are 2.56 Å apart.", "energy_eV": {"HSE06": -158.178}, "of_which_Kumagai_Oba_correction_eV": 0.331, "nearest_atoms": ["Be 1.28 0.02 0.00", "N -1.28 -0.02 0.00", "N -0.18 -0.69 0.00", "N -2.46 -0.68 0.00", "N -1.26 1.33 0.00", "N 1.27 1.54 0.00", "N 2.59 -0.77 0.00"]}, {"method": "HSE06", "charge": 0, "stable_for_fermi_levels_eV": [1.52, 3.28], "net_spin_μB": 1, "structure": "One N lies on a 3-fold site of B, with 3 N at 1.34 to 1.40 Å. One Be lies on a 3-fold site of B, with 3 N at 1.53 to 1.59 Å. Those two atoms are 2.55 Å apart. Its largest moments, in μB, are 0.45 on N and 0.17 on N.", "energy_eV": {"HSE06": -156.661}, "of_which_Kumagai_Oba_correction_eV": 0, "nearest_atoms": ["N 1.27 -0.02 0.00", "Be -1.27 0.02 0.00", "N 0.13 -0.72 0.00", "N 2.48 -0.70 0.00", "N 1.25 1.38 0.00", "N -1.28 1.55 0.00", "N -2.60 -0.76 0.00"]}, {"method": "HSE06", "charge": -1, "stable_for_fermi_levels_eV": [3.28, 5.55], "net_spin_μB": 0, "structure": "One N lies 0.41 Å from a 3-fold site of B, with 3 N at 1.41 to 1.48 Å. One Be lies on a 3-fold site of B, with 3 N at 1.54 to 1.56 Å. Those two atoms are 2.56 Å apart.", "energy_eV": {"HSE06": -153.384}, "of_which_Kumagai_Oba_correction_eV": 0.338, "nearest_atoms": ["N 0.64 -1.08 0.22", "Be -0.64 1.08 -0.22", "N 0.68 0.26 -0.23", "N 1.84 -1.79 -0.21", "N -0.60 -1.76 -0.21", "N -1.99 0.34 -0.12", "N -0.65 2.64 -0.26"]}], "search": {"charges_tried": [-3, -2, -1, 0, 1, 2, 3], "r2SCAN_relaxations_in_the_small_cell": 270, "r2SCAN_relaxations_in_the_main_cell": 14, "HSE06_relaxations": 5}, "host_crystal": {"lattice": "measured (Wyckoff, Crystal Structures, volume 1, 1963), with the atoms relaxed in r²SCAN", "primitive_cell_Å": ["2.5040 0.0000 0.0000", "-1.2520 2.1685 0.0000", "0.0000 0.0000 6.6610"], "atoms_Å": ["B 0.0000 1.4457 1.6652", "B 1.2520 0.7228 4.9958", "N 0.0000 1.4457 4.9958", "N 1.2520 0.7228 1.6652"], "static_permittivity_in_r2SCAN_xx_yy_zz": [6.2, 6.2, 3.1], "supercells": {"small": {"atoms": 96, "nearest_image_Å": 10}, "main": {"atoms": 168, "nearest_image_Å": 12.8, "matrix": [[-2, 3, -1], [-2, 3, 1], [5, 3, -1]], "k_point": [0.23, 0.27, 0.25]}, "large": {"atoms": 344, "nearest_image_Å": 15.9}}}, "notes_on_the_results": {"notes_with_values_in_HSE06_unless_they_name_another_method": ["Be_B–N_B(-2) has a state in which atoms of the host have left their sites to take the further electrons, which isn't counted. It would lie under the more positive charges for a Fermi level above 5.19 eV.", "N_B(+2) moves, in r²SCAN, by +0.20 eV in the large cell, so its energy isn't converged with the size.", "N_B(-2) has a state in which atoms of the host have left their sites to take the further electrons, which isn't counted. It would lie under the more positive charges for a Fermi level above 5.09 eV.", "N_B(-1) has a state in which atoms of the host have left their sites to take the further electrons, which isn't counted. It would lie under the more positive charges for a Fermi level above 4.90 eV. The state that is given lies 0.33 eV above it."]}, "run_times": ["search of many r²SCAN relaxations, four at a time, in the small cell, 11 runs (96 atoms): 275 to 1,636 s each on 16 vCPUs (AMD EPYC, Intel Xeon).", "r²SCAN relaxation, in the main cell, 15 runs: 35 to 165 s each on 8 vCPUs (AMD EPYC).", "HSE06 band edges, in the primitive cell (4 atoms): 6 s on 32 vCPUs (AMD EPYC).", "r²SCAN band edges, in the primitive cell, 2 runs (4 atoms): 7 s each on 32 vCPUs (AMD EPYC).", "HSE06 relaxation, in the main cell, 6 runs: 6 to 8 s each on one H100.", "r²SCAN relaxation, in the large cell, 4 runs: 4 to 7 s each on one H100.", "PBE0 relaxation, in the main cell, 4 runs: 5 to 6 s each on one H100.", "PBE0 band edges, in the primitive cell (4 atoms): 7 s on 32 vCPUs (AMD EPYC)."]}